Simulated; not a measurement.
{"formula": "CuIn4AlSe8", "space_group": "P-42m", "property": "large polarons", "method": {"name": "r²SCAN+rVV10, by Fröhlich's model and Feynman's solution of it, from the band masses, the Born charges and the vibrations at Γ, with the response to a field in r²SCAN", "program": "dft", "known_error": "In our tests on six simple semiconductors and halides, the electrons' coupling lay within 20% of the value that follows from measurements in five (listed by Devreese, arXiv:cond-mat/0004497) and was half of it in CuCl (whose measured phonon we took from memory), and holes, edges of d or f bands and compounds of Pb, Bi or Po weren't tested."}, "notes": ["Spin–orbit coupling is left out. Where an edge is made of the levels of In or Se, other than s levels, it can change that carrier's mass severalfold, and the other values change with the mass.", "Masses are in electron masses, at the polar phonons' energy from each band edge, and α is the Fröhlich coupling. The model leaves out short-range forces, which can trap a carrier whatever its α.", "Here k is in the reciprocal vectors of the cell that is given.", "The remaining notes are on the crystal's structure and ground state.", "r²SCAN+rVV10 puts Cu's and Ag's filled d levels too high, so such a compound's gap is typically 0.6 to 1.1 eV too narrow, and can close."], "caution": "Some of these results are doubtful; see the notes after them.", "values": {"electron_frohlich_coupling": 0.404, "electron_polaron_binding_meV": 8.9, "electron_polaron_mass_m_e": 0.15, "hole_frohlich_coupling": null, "hole_polaron_binding_meV": null, "hole_polaron_mass_m_e": null, "mean_longitudinal_polar_phonon_meV": 22}, "structure": {"cell": {"a": 5.789, "c": 11.211}, "sites": [["Cu", "1a", 0, 0, 0], ["In", "4m", 0, 0.5, 0.2447], ["Al", "1b", 0.5, 0.5, 0.5], ["Se", "4n", 0.2436, 0.2436, 0.3952], ["Se", "4n", 0.2562, 0.2562, 0.8927]], "relaxed_in": "r²SCAN+rVV10", "starting_structure": "a calculated one, made by putting other elements into a structure from the Materials Project or the Crystallography Open Database and relaxing it with the learned potential PET-OMat"}, "ground_state": {"method": "r²SCAN+rVV10", "program": "dft", "energy_above_hull_meV_per_atom": 8, "magnetic_order": "none"}, "notes_on_the_results": {"notes": ["ε∞ is 7.63 and ε₀ is 11.2, and 1/ε∞ − 1/ε₀, as a mean over directions, is 0.0417. The longitudinal polar modes that screen most lie between 9 and 41 meV. One mean stands for them only roughly.", "Electrons, at Γ: the conductivity mass is 0.14, and α uses ⟨√m⟩² = 0.14. Summed over the polar modes, α is 0.40, and with a mean phonon of 22 meV the length √(ħ/2mω) is 35.5 Å. The polaron is bound by 8.9 meV, and its mass is 0.15.", "Holes, at A: the conductivity mass is 1.8, and α uses ⟨√m⟩² = 2.6, over 2 bands. Summed over the polar modes, α is 1.75, and with a mean phonon of 22 meV the length √(ħ/2mω) is 8.1 Å. The polaron is bound by 39.3 meV, and its mass is 2.7. With the band's anisotropy, the coupling is taken to add to the polaron's mass as α = 2.18 would in a round band. The bands' mixing, which is left out, would make the polaron heavier. By direction and band, the masses run from about 0.60 to 14 or more, so one mass stands for them only roughly. None of these numbers for the holes counts as a value, since in r²SCAN+rVV10 another valley at a point near k = (0.18, 0.18, 0), or a flat stretch of the band, lies within 0.05 eV of their edge, and the model leaves that out.", "With so narrow a calculated gap, ε∞ and a light band's mass can be far off, and the polarons' values with them."]}, "run_times": {"this_property": ["r²SCAN+rVV10 finite-difference Γ-point phonons with their ground state (14 atoms, 100 k-points): 7.1 min on 4 vCPUs (AMD EPYC 9R45).", "r²SCAN DFPT permittivity and Born charges with their ground state (14 atoms, 100 k-points, 405-point k-mesh for the density and further k-points of its own for the field's response): 2.6 min on 16 vCPUs (AMD EPYC).", "r²SCAN+rVV10 single point with band energies, 2 runs (14 atoms, 64 k-points, bands at 49 k-points): 8 to 27 s each on 16 vCPUs.", "r²SCAN+rVV10 single point with band energies, 2 runs (14 atoms, 64 k-points, bands at 17 k-points): 38 to 52 s each on 4 vCPUs (Intel Xeon).", "Together these used 86 vCPU-minutes."]}}